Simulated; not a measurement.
{"formula": "DyNiSb", "space_group": "F-43m", "property": "Pockels effect", "method": {"name": "r²SCAN perturbation theory for χ⁽²⁾, the Raman tensors, the Born charges and the vibrations at Γ, in a clamped cell at 0 K and at low optical frequency", "program": "Our DFT code, with our own scripts for combining those by Veithen, Gonze and Ghosez's formula", "known_error": "In our tests on three crystals whose gaps in r²SCAN are under 1.5 eV, CdSe's r was 0.9 times the measured one, GaAs's 1.4 times, and CuCl's had the wrong sign."}, "notes": ["r is in Voigt's notation, with x, y and z along a, b and c. Symmetry gives the entries that aren't listed, and all change sign in the inverted crystal.", "Each largest value is over all polarisations of the light and directions of the field. The field's sense, which isn't given, is the one that makes r positive, and its parts' signs follow that.", "A field E changes the refractive index n by −n³rE/2.", "A direction in square brackets is a lattice vector's.", "The tests that give the known error had no compound of Dy.", "The values leave out spin–orbit coupling.", "The remaining notes are on the crystal's structure and ground state.", "Dy is calculated as trivalent, with its 4f electrons held in the core, so their moment and levels are left out. Its PAW file is pslibrary's, regenerated with an added f projector that was set by agreement with VASP.", "The ground state's values with spin–orbit coupling are our DFT code's without it, plus the changes that VASP finds in r²SCAN, since our DFT code can't add it with our PAW files that hold 4f electrons in the core."], "caution": "The crystal's structure or ground state is in some doubt; see the notes after the results.", "values": {"largest_r_pm_per_V": 2.5, "largest_n3r_pm_per_V": 172, "largest_n3r_over_the_permittivity_along_the_field_pm_per_V": 8.71, "of_the_largest_r": {"light_polarised": "along [111]", "field": "along [111]", "electrons_part_pm_per_V": 3.34, "ions_part_pm_per_V": -0.84, "clamped_permittivity_along_the_field": 19.8, "vibrations_that_give_most": [{"frequency_cm-1": 174, "part_pm_per_V": -0.9, "kinetic_energy": "80% on Ni and 18% on Dy"}]}, "r_pm_per_V": {"r41": 2.16}, "electrons_parts_pm_per_V": {"r41": 2.89}, "ions_parts_pm_per_V": {"r41": -0.72}, "refractive_index": 4.099}, "structure": {"cell": {"a": 6.309}, "sites": [["Dy", "4a", 0, 0, 0], ["Ni", "4c", 0.25, 0.25, 0.25], ["Sb", "4b", 0.5, 0.5, 0.5]], "relaxed_in": "r²SCAN", "starting_structure": "a measured one from the Crystallography Open Database"}, "ground_state": {"method": "r²SCAN", "program": "our DFT code", "energy_above_hull_meV_per_atom": 0, "magnetic_order_without_4f_moments": "none"}, "notes_on_the_results": {"notes": ["The electrons' response keeps r²SCAN's own gap, which is about 0.4 eV on its k-mesh, though a mesh can miss the band edges. The cell is clamped, as above its acoustic resonances, so the part that a piezoelectric strain adds is left out.", "The product n³r is largest for about the same light and field as r.", "The ratio of n³r to the clamped permittivity along the field is largest for about the same light and field as r.", "The remaining notes are on the crystal's structure and ground state.", "Learned potentials relaxed some other structures of this formula and put them higher, and DFT didn't calculate them, so one may still be lower.", "Without spin–orbit coupling, a narrow gap in r²SCAN of a compound of Sb, Te, Hg or Tl can be too wide as well as too narrow."]}, "run_times": {"this_property": ["Our DFT code, r²SCAN DFPT Raman tensors and χ⁽²⁾ with their ground state (3 atoms, 5×5×5 k-mesh, 8×8×8 non-uniform k-mesh for the field's response in a reduced basis): 2.1 min on 16 vCPUs (AMD EPYC).", "Our DFT code, r²SCAN DFPT Γ-point phonons, permittivity and Born charges with their ground state (3 atoms, 7×7×7 k-mesh, 10×10×10 non-uniform k-mesh for the field's response in a reduced basis): 2.2 min on 4 vCPUs (AMD EPYC).", "Together these used 43 vCPU-minutes."]}}